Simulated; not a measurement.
{"formula": "BaGa2Ge2", "space_group": "Cmcm", "property": "electric field gradients and quadrupole couplings", "method": {"name": "r²SCAN", "program": "dft", "known_error": "In our tests on 74 crystals, 83 quadrupole couplings of various elements lay typically 10% from the measured ones, and within 25% four times in five, though small ones can be far off."}, "notes": ["The gradients are for atoms at rest. Vzz is the tensor's principal value of largest size. A coupling is the size of eQVzz/h, for the isotope's tabulated quadrupole moment Q (Stone, IAEA, INDC(NDS)-0833, 2021)."], "caution": "Some of these results are doubtful; see the notes after them.", "structure": {"cell": {"a": 4.389, "b": 10.817, "c": 10.184}, "sites": [["Ba", "4c", 0, 0.0878, 0.25], ["Ga", "8f", 0, 0.3874, 0.0335], ["Ge", "8f", 0, 0.1995, 0.6246]], "relaxed_in": "r²SCAN", "starting_structure": "a calculated one, made by putting other elements into a structure from the Materials Project or the Crystallography Open Database and relaxing it with the learned potential PET-OMat"}, "values": {"sites": {"Ba": {"Vzz_1e21_V_per_m2": -2.81, "asymmetry": 0.39, "isotope": "137Ba", "quadrupole_coupling_size_MHz": 16.0, "highest_NQR_line_MHz": 8.22}, "Ga": {"Vzz_1e21_V_per_m2": 3.27, "asymmetry": 0.78, "Vzz_axis": "at 88° to its shortest bond (to Ga)", "isotope": "69Ga", "quadrupole_coupling_size_MHz": 13.5, "highest_NQR_line_MHz": 7.42}, "Ge": {"Vzz_1e21_V_per_m2": 4.55, "asymmetry": 0.32, "isotope": "73Ge", "quadrupole_coupling_size_MHz": 21.5, "highest_NQR_line_MHz": 3.56}}}, "ground_state": {"method": "r²SCAN", "program": "dft", "energy_above_hull_meV_per_atom": 20, "magnetic_order": "none"}, "notes_on_the_results": {"notes": ["By Löwdin's projections, Ga's p orbital along the axis of Vzz holds 0.67 electrons, and the two across it 0.71 each on average. These counts move charge from anions to cations, so they compare only between sites with like neighbours, and to about 0.03 electron. In our tests an imbalance of under 0.2 electron followed the gradient poorly.", "At Ba and Ge, a coarser mesh of k-points may change the gradient by up to a quarter, or by 0.04 × 10²¹ V/m² where it is small.", "The remaining notes are on the crystal's structure and ground state.", "The crystal lies 20 meV per atom above another structure of this formula, one built by analogy with a form of BaAl₂Ge₂, in space group Pnma."]}, "run_times": {"this_property": ["r²SCAN single point with electric field gradients, 2 runs (10 atoms): 20 s (864 k-points) and 29 s (1,800 k-points) on 16 vCPUs (AMD EPYC).", "r²SCAN single point (10 atoms, 384 k-points): 35 s on 4 vCPUs (AMD EPYC).", "Together these used 15 vCPU-minutes."]}}